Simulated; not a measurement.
{"formula": "Y2MnAg", "space_group": "P4/mmm", "property": "plasma frequency and Fermi velocity", "method": {"name": "r²SCAN", "program": "The DFT code and BoltzTraP2 26.3.1", "known_error": "In our tests on 28 metals, its plasma frequencies missed the measured ones by 13% in the median and were mostly too high, most of all in the magnets Fe and FeSn, at 1.7 and 2.6 times the measured."}, "notes": ["BoltzTraP2 interpolated the bands from 196 irreducible k-points. The sums over the Fermi surface are at 300 K, without spin–orbit coupling. The plasma frequency is Drude's, unscreened. All electrons are taken to have one mean free path λ, which isn't calculated. Correlations that make electrons heavier are left out.", "These are the figures of the magnetic order that is given, and can change much with that order.", "The remaining notes are on the crystal's structure and ground state.", "r²SCAN can give a metal moments that are too large, or that the real one lacks, and can choose the wrong order."], "values": {"plasma_frequency_eV": 4.35, "rms_fermi_velocity_1e5_m_per_s": 4.66, "resistivity_times_mean_free_path_1e-16_ohm_m2": 13.5, "lowest_plasma_frequency_eV": 4.28, "highest_plasma_frequency_eV": 4.47, "resistivity_times_mean_free_path_along_best_axis_1e-16_ohm_m2": 11.9, "resistivity_times_mean_free_path_along_worst_axis_1e-16_ohm_m2": 14.5, "spin_polarisation_of_current_percent": 43}, "structure": {"cell": {"a": 3.627, "c": 7.238}, "sites": [["Y", "2g", 0, 0, 0.2464], ["Mn", "1c", 0.5, 0.5, 0], ["Ag", "1d", 0.5, 0.5, 0.5]], "relaxed_in": "r²SCAN", "starting_structure": "a calculated one from the Alexandria database"}, "ground_state": {"method": "r²SCAN", "program": "dft", "energy_above_hull_meV_per_atom": 41, "magnetic_order": "ferromagnetic"}, "notes_on_the_results": {"notes": ["The plasma frequency is 4.28 eV in the ab plane and 4.47 along c, with a root mean square of 4.35.", "The resistivity times λ is 14.5 × 10⁻¹⁶ Ω m² in the ab plane and 11.9 along c, with a harmonic mean of 13.5.", "The mean plasma frequency is 3.68 eV for the majority spin and 2.31 eV for the minority spin, which add in squares. In these sums the two spins have 0.28 and 0.51 states per eV and atom, with root-mean-square velocities of 6.58 and 3.10 × 10⁵ m/s. With one relaxation time, the current's spin polarisation is 43%, in favour of the majority spin."]}, "run_times": {"this_property": ["r²SCAN single point with band energies, 3 runs (4 atoms, 2,592 k-points, spin-polarised): from 9 s (bands at 196 k-points) to 14 s (bands at 90 k-points) on 16 vCPUs, summing to 33 s.", "BoltzTraP2, band interpolation and Boltzmann transport, 2 runs (4 atoms, 9 bands): 16 s (90 irreducible k-points) and 19 s (196 irreducible k-points) on 4 vCPUs (AMD EPYC).", "Together these used 11 vCPU-minutes."]}}